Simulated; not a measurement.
{"fragment": "Hf(MeCp)(CH3)", "formula": "HfC7H10", "abbreviations": {"MeCp": "methylcyclopentadienyl, C6H7"}, "face": "HfN(100)", "about": "Part of a network of reactions for the thermal atomic layer deposition of HfN on itself. The slab was cut from the crystal at rev-vdW-DF2's lattice (a = 4.529 Å), and is 6.9 Å thick, with its lowest 50% of atoms held and Hf and N outermost. In rev-vdW-DF2 it had the lowest surface energy of 6 endings with the film's own formula, of 6 low-index faces that aren't polar, each in its smallest cell. In rev-vdW-DF2's tests of this slab with Cl, CO and an adatom, a finer k-mesh than the energies' moved an energy of adsorption by up to 0.02 eV (1.1%), a wider cell (where the site was the same) by 0.01 eV (0.6%), and more held layers by 0.07 eV (3.0%), where the percentages are of those energies' mean size. Its low work function can bring the program's warning of density in the vacuum, but 7.5 Å more vacuum moved the energies of NH₃, NH₂ and Br by at most 0.001 eV (0.1% of their binding). Vibrations are taken on a rigid slab, so by the reduced mass the stretch of a bond to one of its N, other than H's, can be a quarter or more too low.", "method": "Plane-wave PAW DFT. rev-vdW-DF2 made the structures and vibrations, from starts that learned potentials proposed, and r²SCAN+rVV10, optB88-vdW and RPBE are single points on those structures. optB88-vdW is close kin to rev-vdW-DF2, so their agreement shows little, and RPBE has no dispersion, so it binds large fragments too weakly. A star marks what is adsorbed. Each fragment is alone in its cell on a clean face, where a film that grows is crowded and rough. Energies are electronic, with no zero-point energy unless they say so. The slab is Hf40N40, with its lowest 40 atoms held, in a cell of 1.03 nm² by 27.5 Å, with a dipole correction. Its k-mesh is 2×2 shifted for structures and 3×3 for energies, which are extrapolated from a Gaussian smearing of 0.2 eV. Each energy had a search for lower electronic states. rev-vdW-DF2's also tested for a magnet, and the other methods have spin only where it found one. Free molecules and solids were relaxed in rev-vdW-DF2 too, in cells and meshes of their own, and each method has one cutoff for them and the slab. Atoms count as bonded within 1.22 times the sum of their covalent radii plus 0.1 Å, and hollows of different stacking aren't told apart. Wavenumbers are with the slab held still, so by the reduced mass the stretch of a bond to one of its atoms is too low, by up to about half where that atom is much the lighter.", "search": "The learned potential PET-MAD relaxed 112 starts, which were made by docking it at random sites. It then tried 96 changes to the lowest. Another learned potential relaxed 144 more starts. DFT relaxed 3 of the proposed structures.", "known_errors": ["Against 9 binding energies of H, O and small molecules on Ru, Rh and Ir, derived from measurements, the mean absolute error was 0.33 eV (29% of the mean size) in rev-vdW-DF2, 0.49 (43%) in r²SCAN+rVV10, 0.33 (29%) in optB88-vdW and 0.29 (25%) in RPBE. In rev-vdW-DF2, all of them were too strong. RPBE's error is mostly that of NH₃ and two alkanes, which it binds too weakly or not at all. In rev-vdW-DF2, 7 differences between them of over 0.2 eV (0.61 on average) were 25% off, and 100% had the right sign. So rev-vdW-DF2 missed our pass mark (0.2 eV and 25%, with differences under 50% off and 85% right in sign). Trends between faces are barely tested. No measured case had a halogen, a precursor or a large ligand, or was on Mo or a compound.", "In all 26 whole reactions that were checked against tabulated enthalpies (of metal halides, carbonyls and RuO₄), all four methods put the way from the gaseous precursor to the film too far uphill, by a mean 1.6 to 1.9 eV a molecule (47% to 57% of the mean size). Their spread doesn't show this error, and how it's shared among the steps is unknown.", "A random 75 early fragments were searched again, about three times as hard and from another seed. In rev-vdW-DF2 that found a state over 0.1 eV lower (3% of a mean formation energy) in 6 of them, by at most 0.8 eV. The larger ones among them had had about 50 to 65 starts on PET-MAD, where later ones have 112."], "first_starts_that_became_something_else_on_PET-MAD": {"Hf([CH3][C]12[CH][CH][CH]1[CH]2)(CH3)*": 1}, "formation_energy_eV": {"reaction": "Hf(solid) + 7 CH4(g) → Hf(MeCp)(CH3)* + 9 H2(g)", "rev-vdW-DF2": 4.83, "r²SCAN+rVV10": 5.24, "optB88-vdW": 4.63, "RPBE": 6.99, "range": "2.36 eV, 44% of their mean size (0.61 eV without RPBE)", "signs": "agree"}, "in_rev-vdW-DF2": {"bonded": "Hf to 4 Hf and 1 N; C to 1 Hf (×2)", "bonds_to_the_slab_Å": {"Hf1–N(s)": [2.11], "Hf1–Hf(s)": [3.09, 3.13, 3.13, 3.14], "C2–Hf(s)": [2.52], "C15–Hf(s)": [2.74]}, "own_bonds_Å": {"Hf1–C2": 2.28, "Hf1–C10": 2.56, "C6–C10": 1.5, "Hf1–C11": 2.54, "C10–C11": 1.42, "Hf1–C13": 2.48, "C11–C13": 1.42, "Hf1–C15": 2.44, "C13–C15": 1.44, "Hf1–C17": 2.48, "C10–C17": 1.42, "C15–C17": 1.44}, "bader_charge_e": -0.15, "bader_charges_e": {"Hf1": 1.26, "C2": -0.63, "C6": 0.04, "C10": -0.11, "C11": -0.15, "C13": -0.16, "C15": -0.31, "C17": -0.17}, "work_function_eV": {"clean": 2.87, "with_it": 2.92}, "d_band_centre_of_the_bonded_atoms_when_clean_eV": 1.44, "largest_move_of_a_slab_atom_Å": 0.12, "wavenumbers_cm-1": "43 65 76 80 98 113 119 129 164 244 255 280 289 304 326 355 435 471 586 596 623 724 741 791 814 861 911 957 996 1007 1015 1036 1146 1201 1214 1323 1340 1351 1364 1369 1370 1434 1448 1470 2825 2892 2896 2929 2951 2979 3009 3111 3133 3146", "structure_Å": "Hf1 0.00 0.00 2.05; C2 2.00 -1.00 2.49; H3 1.52 -1.77 3.14; H4 2.94 -1.49 2.15; H5 2.34 -0.16 3.13; C6 0.67 1.56 5.20; H7 1.21 0.71 5.63; H8 1.38 2.18 4.64; H9 0.28 2.16 6.03; C10 -0.45 1.10 4.31; C11 -1.09 -0.17 4.33; H12 -0.81 -1.00 4.99; C13 -2.10 -0.21 3.34; H14 -2.79 -1.03 3.16; C15 -2.10 1.06 2.68; H16 -2.95 1.47 2.11; C17 -1.06 1.86 3.28; H18 -0.85 2.90 3.04; Hf(s) 2.05 -1.03 -0.03; Hf(s) -1.05 -2.09 -0.05; Hf(s) 1.04 2.09 -0.05; Hf(s) -2.07 1.03 -0.06; N(s) 0.01 -0.01 -0.06"}, "run_times": ["a search for a fragment's poses with the learned potential PET-MAD (98 atoms): 590 s on 16 vCPUs (AMD EPYC).", "relaxations with a learned potential, and not DFT (98 atoms): 38 s on one shared H100.", "rev-vdW-DF2 relaxation of a slab, 4 runs (80 to 98 atoms): 41 to 616 s each on 16 vCPUs (AMD EPYC, Intel Xeon).", "rev-vdW-DF2 single point on a slab, with a search for lower electronic states, 3 runs (80 to 98 atoms): 36 to 1,033 s each on 16 vCPUs (AMD EPYC, Intel Xeon).", "r²SCAN+rVV10 single point on a slab, with a search for lower electronic states, 2 runs (80 to 98 atoms): 328 to 339 s each on 16 vCPUs (AMD EPYC, Intel Xeon).", "optB88-vdW single point on a slab, with a search for lower electronic states, 2 runs (80 to 98 atoms): 99 to 279 s each on 16 vCPUs (Intel Xeon).", "RPBE single point on a slab, with a search for lower electronic states, 2 runs (80 to 98 atoms): 116 to 136 s each on 16 vCPUs (Intel Xeon).", "rev-vdW-DF2 force constants of an adsorbate by finite differences in the DFT code, 3 runs (98 atoms): 867 to 1,388 s each on 16 vCPUs (AMD EPYC, Intel Xeon)."]}